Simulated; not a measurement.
{"formula": "Ni6Cu5Sb", "space_group": "P2/m", "property": "optical response and colour of a metal", "method": {"name": "r²SCAN", "program": "dft", "known_error": "In our tests on 21 metals, its reflectance near 633 nm missed the measured one by 4 percentage points in the median, but by 19 to 28 in copper, TiN and AuAl₂, and in an earlier test by 38 in VN."}, "notes": ["The spectrum is that of independent particles, without local fields or spin–orbit coupling. The free electrons' damping isn't calculated, but taken as 0.1 eV. The transitions between bands are smeared by 0.1 eV, and their lifetimes, which would smooth peaks and dips, are left out.", "A reflectance is a flat surface's at normal incidence, and the colour is that of its mirror reflection in daylight. They and ε are means over polarisations. The film is free-standing and has that mean ε, and the sunlight is AM1.5G. The sphere is far smaller than the wavelength, and a value for a range is a mean over photon energy.", "r²SCAN puts the filled d bands of Cu too high, so any transitions from them begin too low, in a true metal by some tenths of an eV.", "The lowest plasmon is taken as the first energy at which ε₁ rises through zero with an ε₂ under 2, or under 5 if that zero is sharp. The strongest peak of energy loss can lie far higher. Over 8 eV ε₁ often grazes zero, so the plasmon can be many eV wide, and another zero could have counted. Its energy hasn't been tested against measurement."], "values": {"unscreened_plasma_energy_of_free_electrons_eV": 4.44, "least_unscreened_plasma_energy_over_polarisations_eV": 3.84, "polarisation_of_plasmon_and_onset": "in the direction in which the crystal conducts best", "lowest_plasmon_eV": 13.0, "interband_onset_eV": null, "reflectance_percent": {"450 nm": 54, "550 nm": 59, "633 nm": 62, "650 nm": 63}, "permittivity_at_633_nm": {"ε1": -7.9, "ε2": 18}, "interband_ε2": {"0.5 eV": 70, "0.75 eV": 44, "1 eV": 38, "1.25 eV": 32, "1.5 eV": 25, "2 eV": 17, "3 eV": 10, "5 eV": 7.1}, "plasmonic_quality_−ε1/ε2_at_633_nm": 0.44, "colour_CIELAB": {"L*": 81, "a*": 1, "b*": 5, "C*": 5}, "sunlight_absorbed_by_an_opaque_piece_percent": 35, "daylight_through_a_10_nm_film_percent": 27, "width_of_hyperbolic_range_eV": 0.0, "absorption_of_a_small_sphere_in_water_um2_per_um3": {"400 to 700 nm": 20, "700 to 1350 nm": 4.6}, "mean_interband_ε2_from_800_to_2500_nm": 39}, "structure": {"cell": {"a": 4.254, "b": 5.266, "c": 6.226, "beta": 95.69}, "sites": [["Ni", "2i", 0, 0.2414, 0], ["Ni", "4o", 0.3404, 0.2442, 0.662], ["Cu", "1d", 0.5, 0, 0], ["Cu", "2m", 0.1584, 0, 0.3347], ["Cu", "2n", 0.1562, 0.5, 0.3432], ["Sb", "1e", 0.5, 0.5, 0]], "relaxed_in": "r²SCAN", "starting_structure": "a calculated one from the Alexandria database"}, "ground_state": {"method": "r²SCAN", "program": "dft", "energy_above_hull_meV_per_atom": 61, "magnetic_order": "none"}, "notes_on_the_results": {"notes": ["The free electrons' plasma energy is 4.44 eV (5.2 at 27° from a, 4.1 along b and 3.8 at 21° from c). The plasmon is given for light polarised in the direction in which the crystal conducts best. That polarisation's ε₁ first rises through zero at 4.25 eV, but with an ε₂ of 6.1 that is too damped to count as a plasmon. The lowest zero that is sharp, or has little loss, is the plasmon at 13.00 eV.", "For light polarised in the direction in which the crystal conducts best, the ε₂ of the transitions between bands is already over 1 at 0.3 eV, the lowest energy that is looked at, so no onset is given. A clear window, in which it stays under 1 just above the plasmon, is looked for only where the plasmon lies under 5 eV.", "At 633 nm, depending on the polarisation, the reflectance runs from 60 to 66%, a contrast of 7 points by the unrounded values.", "The absorption of a small sphere of it in water has no strong, clear peak between 0.5 and 5 eV, but rises to 55 μm² per μm³ by 5 eV. The sphere's plasmon needs ε₁ near −3.5 and a small ε₂.", "From 5.22 eV to 5.63 eV, ε₁ is negative for one polarisation and positive for another, and that is the widest of several such stretches. But to count as hyperbolic it has to be larger in size than ε₂ in both, and no such range is 0.05 eV wide. Within that stretch it comes nearest at 5.60 eV, where ε is −0.17 + 7.1i along b and 0.19 + 7.7i at 6° from c."]}, "run_times": {"this_property": ["r²SCAN single point with independent-particle optics (12 atoms, 420 k-points, 210-point k-mesh for the optics, 188 bands, k·p interpolation between the k-points): 65 s on 16 vCPUs (AMD EPYC)."]}}